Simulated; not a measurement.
{"formula": "Sr2Rh4IrSn3", "space_group": "P-4m2", "property": "Mössbauer parameters", "of": {"nucleus": "119Sn"}, "method": {"name": "r²SCAN", "program": "dft", "known_error": "In our tests its isomer shifts missed 27 measured ones by 0.12 mm/s on average, and its splittings were typically a quarter off, and too large for tin(II)."}, "notes": ["The parameters are for atoms at rest. Velocities are for the γ ray of 23.87 keV. The splitting has the sign of eQVzz, for the excited level's tabulated quadrupole moment Q of −132 mb (Stone, IAEA, INDC(NDS)-0833, 2021). A site's number counts its element's sites in the structure's order.", "The isomer shift is against CaSnO₃ or SnO₂, from the density at the nucleus by a straight line that is fitted to the measured shifts of 27 sites. How well it ranks similar crystals hasn't been tested.", "Spin–orbit coupling is left out, which can move the gradients at and beside Ir and Sn. In our tests it moved some heavy elements' by next to nothing, and Bi's in Bi₂Se₃ by over half."], "structure": {"cell": {"a": 4.45, "c": 10.748}, "sites": [["Sr", "2g", 0, 0.5, 0.2532], ["Rh", "1a", 0, 0, 0], ["Rh", "1b", 0.5, 0.5, 0], ["Rh", "2g", 0, 0.5, 0.6238], ["Ir", "1c", 0.5, 0.5, 0.5], ["Sn", "1d", 0, 0, 0.5], ["Sn", "2g", 0, 0.5, 0.8709]], "relaxed_in": "r²SCAN", "starting_structure": "a calculated one from the Alexandria database"}, "values": {"sites": {"Sn1": {"isomer_shift_mm_per_s": 1.75, "quadrupole_splitting_mm_per_s": 0.69, "Vzz_1e21_V_per_m2": -8.37, "asymmetry": 0, "Vzz_axis": "along c"}, "Sn2": {"isomer_shift_mm_per_s": 1.72, "quadrupole_splitting_mm_per_s": 0.56, "Vzz_1e21_V_per_m2": -6.69, "asymmetry": 0.11, "Vzz_axis": "along c (towards a neighbouring Rh)"}}, "mean_isomer_shift_mm_per_s": 1.73}, "ground_state": {"method": "r²SCAN", "program": "dft", "energy_above_hull_meV_per_atom": 67, "magnetic_order": "none"}, "notes_on_the_results": {"notes": ["By Löwdin's projections, Sn1's valence shell holds 1.32 s and 2.66 p electrons, of which the p orbital along the axis of Vzz holds 0.95 electrons, and the two across it 0.86 each on average; Sn2's valence shell holds 1.31 s and 2.75 p electrons, of which the p orbital along the axis of Vzz holds 0.95 electrons, and the two across it 0.90 each on average. These counts move charge from anions to cations, so they compare only between sites with like neighbours, and to about 0.03 electron. In our tests an imbalance of under 0.2 electron followed the gradient poorly. In a few test crystals an s electron was worth about +3.6 mm/s of shift, and a p electron −0.4."]}, "run_times": {"this_property": ["r²SCAN single point with electric field gradients (10 atoms, 1,960 k-points): 29 s on 16 vCPUs (AMD EPYC).", "r²SCAN single point with electric field gradients (10 atoms, 864 k-points): 62 s on 4 vCPUs (AMD EPYC).", "r²SCAN single point (10 atoms, 384 k-points): 40 s on 4 vCPUs (AMD EPYC).", "Together these used 15 vCPU-minutes."]}}